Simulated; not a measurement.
{"formula": "Sr2AgF6", "space_group": "P-1", "property": "band gap", "method": {"name": "HSE06, without phonons or spin–orbit coupling", "program": "dft", "known_error": "We have no test on such magnets, and in our tests on 44 magnetic insulators of 3d metals HSE06 missed the measured gap by 0.7 eV on average."}, "notes": ["Whether the gap is direct is judged in the zone of the magnetic cell, which is twice as large as the crystal's primitive cell and folds its bands.", "The remaining notes are on the crystal's structure and ground state.", "r²SCAN can choose the wrong magnetic order, or give one to a crystal that really has none."], "structure": {"cell": {"a": 4.114, "b": 5.662, "c": 6.735, "alpha": 108.13, "beta": 106.88, "gamma": 95.03}, "sites": [["Ag", "1a", 0, 0, 0], ["Sr", "2i", 0.3312, 0.3316, 0.6682], ["F", "2i", 0.149, 0.4516, 0.3388], ["F", "2i", 0.1936, 0.9481, 0.3156], ["F", "2i", 0.4368, 0.245, 0.0194]], "relaxed_in": "r²SCAN", "starting_structure": "a calculated one from the Alexandria database"}, "values": {"band_gap_eV": 3.05, "gap_type": "indirect", "least_direct_gap_eV": 3.15, "sizes_of_the_largest_moments_within_atomic_spheres_μB": {"Ag": 0.63}}, "ground_state": {"method": "r²SCAN", "program": "dft", "energy_above_hull_meV_per_atom": 47, "band_gap_eV": 1.31, "magnetic_order": "antiferromagnetic"}, "notes_on_the_results": {"notes": ["The remaining notes are on the crystal's structure and ground state.", "The crystal's relaxation began in space group Immm with 9 atoms in the primitive cell, and didn't keep that symmetry.", "Another structure of this formula, one built by analogy with a form of Sr₂CuF₆, in space group Cmce, lies 44 meV per atom below the crystal."]}, "run_times": {"this_property": ["HSE06 single point with band energies (18 atoms, 30 k-points, bands at 8 k-points, spin-polarised): 94 s on 16 vCPUs (Intel Xeon).", "PBEsol+U single point (18 atoms, 12 k-points, spin-polarised): 8 s on 4 vCPUs (Intel Xeon).", "PBEsol+U single point (18 atoms, 12 k-points, spin-polarised): 11 s on 16 vCPUs (Intel Xeon).", "PBEsol+U search for the lowest filling of the orbitals (18 atoms, 12 k-points, spin-polarised, light settings): 27 s on 4 vCPUs (Intel Xeon).", "HSE06 single point with band energies (18 atoms, 30 k-points, bands at 8 k-points, spin-polarised): 13 min on 16 vCPUs (Intel Xeon).", "Together these used 4.1 vCPU-hours."]}}